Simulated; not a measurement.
{"reaction": "[La(H₂O)₉]³⁺ + C₁₀H₁₂N₂O₈⁴⁻ ⇌ [La(C₁₀H₁₂N₂O₈)(H₂O)₃]⁻ + 6 H₂O", "what": "Binding of C₁₀H₁₂N₂O₈⁴⁻, to give La(III) with 1 × ethylenediaminetetraacetate, at a net charge of −1", "ligand": {"name": "ethylenediaminetetraacetate", "as_a_neutral_molecule": "C₁₀H₁₆N₂O₈", "SMILES_without_its_movable_protons,_and_with_its_donors_numbered": "[O-:3]C(=[O:7])C[N:1](CC([O-:4])=[O:8])CC[N:2](CC([O-:5])=[O:9])CC([O-:6])=[O:10]"}, "about": "An equilibrium in water at 25 °C and infinite dilution, of the sort that decides what wet etches, cleans and polishes dissolve and keep in solution. A complex here has one central atom, and is given in its lowest form found, with whatever number of bound waters that has. Ions and ligands are crossed to fill series, so many of these species would really precipitate, polymerise or react further, or form too slowly to be seen, and none of that is considered.", "series": ["Binding of C₁₀H₁₂N₂O₈⁴⁻, to give M(III) with 1 × ethylenediaminetetraacetate, at a net charge of −1", "Binding of L, with a charge of −4, to give La(III) with 1 × L, at a net charge of −1", "Binding of C₁₀H₁₂N₂O₈⁴⁻, to give La(III) with n × ethylenediaminetetraacetate, at a net charge of +3 − 4n"], "method": {"solvent": "There are two models of the water, both inside a continuum. The fuller one gives each solute 12 explicit outer waters, beyond any that are bound to its centre. The other has no outer waters. The continuum has no hydrogen bonds, and hydrates small or highly charged ions too weakly, so without outer waters a reaction that neutralises charge is often too favourable by many powers of ten.", "structures": "The learned potential OrbMol-v2, with a cheap continuum and corrections from DFT, searched the number of bound waters, the donors, the protons' places, the shape and the conformation. The lowest forms were then relaxed in B3LYP-D4 by PySCF, in C-PCM water with SMD's radii, with def2-SVP on H to F, def2-TZVP on heavier atoms (less the main groups' f functions), and diffuse functions on N, chalcogens and halogens. They were ranked by their free energy in ωB97M-V, the main method, less 8 kJ/mol for each bound water, which is our estimate of its gain from outer waters. The lowest was given outer waters, as were any close second and any likely form with one or two more bound waters, which may last only among outer ones. The lowest of those was then taken, by that method and the potential's vibrations, or by DFT's own where those were in doubt. It's used in every method. The model with no outer waters uses the form from which that cluster was begun, which needn't be its own lowest. Except under its clusters, a species is described below as it is with no outer waters.", "outer_waters": "The learned potential searched about 250 arrangements of the outer waters on that form, and B3LYP-D4 relaxed the whole of the likeliest cluster in which the solute keeps its protons and ligands. Its vibrations are from one-sided differences of DFT's forces, less the potential's estimate of their anharmonic error. A solute X has the chemical potential of X(H₂O)₁₂, less that of (H₂O)₁₂ at a twelfth of the liquid's concentration. One minimum so stands for the liquid's many arrangements. Bound waters may come off as it relaxes, which leaves more than 12 outer ones, and those further ones are subtracted at water's own chemical potential. The solute's conformation isn't searched again among the waters, so it may keep an inner hydrogen bond that they would really open. A free ligand, or an ion with only water's ligands, usually has the mean of two or three independent searches. Any CCSD(T) value with outer waters is ωB97M-V's, plus what CCSD(T) changes in the reaction without them, in which each proton is for this counted as H₃O⁺ less H₂O. There is none if a species has another form among the waters.", "free_energies": "All methods share the terms for nuclear motion: a rigid rotor with B3LYP-D4's unscaled harmonic vibrations, from differences of its forces, with Grimme's free-rotor entropy for modes under about 100 cm⁻¹. Small imaginary wavenumbers, which waters' nearly free turns often give, count as real. The terms include the spin's multiplicity and the symmetry number, which for a complex and its clusters is that of its donors on the nearest ideal polyhedron, halved if it's chiral and its ligand isn't. A linear complex has the whole molecule's, if that is larger. Other forms, conformers and orbital degeneracy aren't counted. Solutes are at 1 mol/L, and water is the pure liquid.", "stand_ins": "So it searched again, with a closed-shell element standing in for the centre, for the forms and outer waters of [La(H₂O)₉]³⁺, and for the forms and outer waters of [La(C₁₀H₁₂N₂O₈)(H₂O)₃]⁻. DFT relaxed both results with the real element, and the second was taken if it was clearly lower or a new form.", "energies": "Final energies are single points by PySCF, in the def2-TZVPD basis with density fitting, in SMD's continuum of water at 25 °C, with SMD18's radii for Br and I and at least 2 Å for each metal. Elements past Kr have def2's scalar-relativistic core potentials, and there is no other relativity, no spin–orbit coupling and no counterpoise correction. The second continuum is C-PCM, with 1.2 times the van der Waals radii (1.32 Å for H, and at least 2.4 Å for metals) and no surface tensions. The values in a vacuum are on the same structures. There most ions with two or more negative charges don't bind their last electrons, which only the basis holds in.", "water": "With outer waters, a water molecule's chemical potential is the step from (H₂O)₁₂ to (H₂O)₁₃, by the means of about 16 searches of each. Without them, it's that of one molecule in the continuum, at 55.34 mol/L.", "properties": "Charges, spins and Wiberg's bond orders are of ωB97M-V's orbitals in SMD, in intrinsic atomic orbitals that are built on the free atoms' Hartree–Fock orbitals. The frontier levels are that calculation's too, where the lowest empty one is often a diffuse state, and the dipole is about the centre of mass.", "tests": "Of 464 species that were searched again with twice the starts, 13 came out over 14 kJ/mol lower with outer waters, which is 2.5 powers of ten in a constant, and 13 as much higher. The largest fall was 25 kJ/mol. Of 925 searches of outer waters on ions that had several, 1 ended over 25 kJ/mol above their middle one, or the lower of two. Such a stray is left out, but wouldn't be noticed in a complex with a ligand, which nearly always has only one. In 189 reactions with no outer waters, ωB97M-V/def2-QZVPPD was 2.9 kJ/mol from the main method on average (4.2% of their free energies' mean size). In 189 reactions with no outer waters, ωB97M-V by Psi4 was 0.9 kJ/mol from the main method on average (1.3% of their free energies' mean size).", "runs": "The runs below include those on rival forms, whose warnings needn't apply to the forms that are used."}, "results": [{"model": "with 12 outer waters", "equation": "[La(H₂O)₉]³⁺ + C₁₀H₁₂N₂O₈⁴⁻ ⇌ [La(C₁₀H₁₂N₂O₈)(H₂O)₃]⁻ + 6 H₂O", "known_error": "Against 553 binding constants that were measured, or follow from measured constants, ωB97M-V's values with 12 outer waters were 2.5 powers of ten off on average (50% of their mean size), with a mean error of +1.8. The other methods' average misses were: PBE0-D3(BJ) 3.3, r²SCAN-D4 2.9, CCSD(T) 2.5 (on 131). Between like-charged cases that differ only in the ion or the ligand, the 2741 changes were off by 67% of their measured mean size, and 92% of the 1754 of a power of ten or more had the right sign. Within one oxidation state, the 2708 changes were off by 67% of their measured mean size, and 92% of the 1736 of a power of ten or more had the right sign. The check of ωB97M-V, whose marks were 2 powers of ten, 50% and 85%, was missed. For the 80 with a ligand that we class, like this one, as binding by three or more donors, the mean error was +6.2, with a standard deviation of 4.0. For the 6 with this case's charges, the mean error was +11.4, with a standard deviation of 2.8. For the 10 with this ion, the mean error was +0.7, with a standard deviation of 3.6. For the 21 with this ligand, the mean error was +11.7, with a standard deviation of 2.4.", "scatter": "Independent searches of one solute's outer waters scatter by about 6 kJ/mol, which here is a standard deviation of about 1.4 in the value.", "log₁₀ K of binding": {"ωB97M-V": 27.8, "PBE0-D3(BJ)": 31.7, "r²SCAN-D4": 30.0}, "agreement": "The 3 methods agree in sign, and span 3.9, or 14% of ωB97M-V's value. They share the structures and the model of the water, whose errors aren't in that spread."}, {"model": "with no outer waters", "equation": "[La(H₂O)₉]³⁺ + C₁₀H₁₂N₂O₈⁴⁻ ⇌ [La(C₁₀H₁₂N₂O₈)(H₂O)₃]⁻ + 6 H₂O", "known_error": "Against 553 binding constants that were measured, or follow from measured constants, ωB97M-V's values with no outer waters were 9.3 powers of ten off on average (185% of their mean size), with a mean error of +9.3. The other methods' average misses were: PBE0-D3(BJ) 10.0, r²SCAN-D4 10.1, LC-ωPBE-D3(BJ) 10.4, CCSD(T) 9.1 (on 188). Between like-charged cases that differ only in the ion or the ligand, the 2741 changes were off by 121% of their measured mean size, and 93% of the 1754 of a power of ten or more had the right sign. Within one oxidation state, the 2708 changes were off by 120% of their measured mean size, and 93% of the 1736 of a power of ten or more had the right sign. The check of ωB97M-V, whose marks were 2 powers of ten, 50% and 85%, was missed. For the 80 with a ligand that we class, like this one, as binding by three or more donors, the mean error was +16.8, with a standard deviation of 9.9. For the 6 with this case's charges, the mean error was +37.6, with a standard deviation of 11.6. For the 10 with this ion, the mean error was +6.9, with a standard deviation of 5.5. For the 21 with this ligand, the mean error was +27.0, with a standard deviation of 9.8.", "log₁₀ K of binding": {"ωB97M-V": 36.9, "PBE0-D3(BJ)": 37.9, "r²SCAN-D4": 35.7, "LC-ωPBE-D3(BJ)": 39.5}, "agreement": "The 4 methods agree in sign, and span 3.8, or 10% of ωB97M-V's value. They share the structures and the model of the water, whose errors aren't in that spread.", "in_another_continuum": {"ωB97M-V in C-PCM": 56.2}}], "free_energy's_parts_kJ_per_mol": {"ωB97M-V energy in a vacuum": -3756.9, "ωB97M-V SMD solvation": 3619.3, "B3LYP-D4 nuclear motion, with spin and symmetry": -73.0, "total with no outer waters": -210.6, "ωB97M-V change to the model with outer waters": 52.1, "total with 12 outer waters": -158.5}, "species": [{"species": "[La(H₂O)₉]³⁺", "spin": "singlet", "coordination_number": 9, "shape": "tricapped trigonal prismatic", "bonds_to_the_centre": [{"donor": "H₂O", "B3LYP-D4_lengths_Å": [2.641, 2.646, 2.65, 2.651, 2.655, 2.655, 2.656, 2.662, 2.664], "ωB97M-V_bond_orders": [0.26, 0.25, 0.25, 0.25, 0.25, 0.25, 0.24, 0.24, 0.24]}], "ωB97M-V_charges_e": {"La": 1.75, "H₂O, on average": 0.14}, "most_positive_proton": {"on": "O", "ωB97M-V_charge_e": 0.426, "B3LYP-D4_bond_length_Å": 0.97}, "ωB97M-V_levels_eV": {"highest filled": -12.187, "lowest empty": 0.184}, "ωB97M-V_dipole_D": 1.79, "ωB97M-V_SMD_solvation_energy_kJ_per_mol": -1807.2, "B3LYP-D4_zero_point_energy_kJ_per_mol": 554.2, "symmetry_number": 6, "searched": {"relaxations by the learned potential": 528, "constitutions ranked by DFT": 21, "forms that DFT began to relax": 13}, "other_forms": [{"form": "[La(H₂O)₈]³⁺", "spin": "singlet", "shape": "square antiprismatic", "donors": {"H₂O": 8}, "free_energy_above_it_with_no_outer_waters_kJ_per_mol": {"ωB97M-V": 7.3, "PBE0-D3(BJ)": 3.0, "r²SCAN-D4": 10.3, "LC-ωPBE-D3(BJ)": 1.9}}, {"form": "[La(H₂O)₁₀]³⁺", "spin": "singlet", "shape": "bicapped square antiprismatic", "donors": {"H₂O": 10}, "free_energy_above_it_with_no_outer_waters_kJ_per_mol": {"ωB97M-V": 26.3, "PBE0-D3(BJ)": 30.6, "r²SCAN-D4": 25.0, "LC-ωPBE-D3(BJ)": 33.5}}], "forms_compared_with_outer_waters": {"about": "Each is from its own search, and as DFT left it. Their free energies are by ωB97M-V and the learned potential's vibrations, and are unsure by about 10 kJ/mol. ", "forms": [{"form": "[La(H₂O)₉]³⁺", "spin": "singlet", "shape": "capped square antiprismatic", "donors": {"H₂O": 9}, "free_energy_kJ_per_mol": 0}, {"form": "[La(H₂O)₈]³⁺", "spin": "singlet", "shape": "dodecahedral", "donors": {"H₂O": 8}, "free_energy_kJ_per_mol": 6}]}, "its_clusters_with_outer_waters": [{"hydrogen_bonds_given_to_the_outer_waters": 17, "hydrogen_bonds_taken_from_them": 7, "ωB97M-V_charge_on_them_e": 0.63, "B3LYP-D4_bonds_to_the_centre_Å": {"H₂O": [2.608, 2.65, 2.668, 2.682, 2.689, 2.706, 2.726, 2.734, 2.77]}, "ωB97M-V_chemical_potential_less_that_with_no_outer_waters_kJ_per_mol": 7.0}, {"hydrogen_bonds_given_to_the_outer_waters": 17, "hydrogen_bonds_taken_from_them": 4, "ωB97M-V_charge_on_them_e": 0.75, "B3LYP-D4_bonds_to_the_centre_Å": {"H₂O": [2.608, 2.616, 2.645, 2.663, 2.668, 2.675, 2.704, 2.715, 2.719]}, "ωB97M-V_chemical_potential_less_that_with_no_outer_waters_kJ_per_mol": -7.0}]}, {"species": "C₁₀H₁₂N₂O₈⁴⁻", "spin": "singlet", "ωB97M-V_most_negative_donor's_charge_e": -0.8, "ωB97M-V_levels_eV": {"highest filled": -7.867, "lowest empty": 1.064}, "ωB97M-V_dipole_D": 9.21, "ωB97M-V_SMD_solvation_energy_kJ_per_mol": -2376.1, "B3LYP-D4_zero_point_energy_kJ_per_mol": 605.6, "symmetry_number": 1, "searched": {"relaxations by the learned potential": 352, "constitutions ranked by DFT": 1, "forms that DFT began to relax": 5}, "its_clusters_with_outer_waters": [{"hydrogen_bonds_given_to_the_outer_waters": 0, "hydrogen_bonds_taken_from_them": 13, "ωB97M-V_charge_on_them_e": -1.1, "ωB97M-V_chemical_potential_less_that_with_no_outer_waters_kJ_per_mol": -44.9}, {"hydrogen_bonds_given_to_the_outer_waters": 0, "hydrogen_bonds_taken_from_them": 13, "ωB97M-V_charge_on_them_e": -1.1, "ωB97M-V_chemical_potential_less_that_with_no_outer_waters_kJ_per_mol": -43.7}, {"hydrogen_bonds_given_to_the_outer_waters": 0, "hydrogen_bonds_taken_from_them": 13, "ωB97M-V_charge_on_them_e": -1.13, "ωB97M-V_chemical_potential_less_that_with_no_outer_waters_kJ_per_mol": -47.0}]}, {"species": "[La(C₁₀H₁₂N₂O₈)(H₂O)₃]⁻", "spin": "singlet", "coordination_number": 9, "shape": "irregular, and nearest to capped square antiprismatic", "bonds_to_the_centre": [{"donor": "carboxyl O of C₁₀H₁₂N₂O₈", "B3LYP-D4_lengths_Å": [2.476, 2.507, 2.557, 2.612], "ωB97M-V_bond_orders": [0.37, 0.33, 0.32, 0.27]}, {"donor": "amine N of C₁₀H₁₂N₂O₈", "B3LYP-D4_lengths_Å": [2.836, 2.84], "ωB97M-V_bond_orders": [0.21, 0.2]}, {"donor": "H₂O", "B3LYP-D4_lengths_Å": [2.738, 2.742, 2.877], "ωB97M-V_bond_orders": [0.21, 0.2, 0.15]}], "ωB97M-V_charges_e": {"La": 1.58, "C₁₀H₁₂N₂O₈": -2.81, "H₂O, on average": 0.08}, "most_positive_proton": {"on": "O", "ωB97M-V_charge_e": 0.419, "B3LYP-D4_bond_length_Å": 0.97}, "ωB97M-V_levels_eV": {"highest filled": -9.442, "lowest empty": 0.564}, "ωB97M-V_dipole_D": 5.28, "ωB97M-V_SMD_solvation_energy_kJ_per_mol": -379.3, "B3LYP-D4_zero_point_energy_kJ_per_mol": 808.6, "symmetry_number": 0.5, "searched": {"relaxations by the learned potential": 576, "constitutions ranked by DFT": 56, "forms that DFT began to relax": 18}, "other_forms": [{"form": "[La(C₁₀H₁₂N₂O₈)(H₂O)]⁻", "spin": "singlet", "shape": "pentagonal bipyramidal", "donors": {"carboxyl O of C₁₀H₁₂N₂O₈": 4, "amine N of C₁₀H₁₂N₂O₈": 2, "H₂O": 1}, "free_energy_above_it_with_no_outer_waters_kJ_per_mol": {"ωB97M-V": -11.2, "PBE0-D3(BJ)": -17.9, "r²SCAN-D4": -9.0, "LC-ωPBE-D3(BJ)": -22.3}}, {"form": "[La(C₁₀H₁₂N₂O₈)]⁻", "spin": "singlet", "shape": "octahedral", "donors": {"carboxyl O of C₁₀H₁₂N₂O₈": 4, "amine N of C₁₀H₁₂N₂O₈": 2}, "free_energy_above_it_with_no_outer_waters_kJ_per_mol": {"ωB97M-V": -6.9, "PBE0-D3(BJ)": -14.3, "r²SCAN-D4": -5.8, "LC-ωPBE-D3(BJ)": -20.4}}], "B3LYP-D4_harmonic_wavenumbers_cm⁻¹": "24 39 47 54 56 63 68 78 79 89 96 102 105 112 119 125 132 147 158 166 179 189 193 205 213 224 234 237 244 257 305 314 319 336 351 362 367 426 445 448 474 497 508 531 532 550 564 567 599 612 636 670 716 724 738 743 853 873 935 939 945 948 977 992 995 1002 1016 1042 1087 1132 1137 1145 1196 1241 1271 1278 1281 1319 1330 1340 1349 1353 1356 1392 1408 1410 1414 1418 1423 1438 1440 1447 1452 1466 1473 1561 1562 1592 1601 1604 1606 1612 3000 3010 3022 3024 3030 3031 3093 3093 3095 3097 3111 3126 3680 3686 3690 3751 3821 3821", "B3LYP-D4_atoms_Å": "La 0.000 0.000 0.000; O -0.507 -1.020 2.289; C -0.254 -2.213 2.661; O -0.338 -2.625 3.836; C 0.242 -3.181 1.583; N -0.204 -2.819 0.232; C -1.629 -3.153 0.062; C -2.403 -2.272 -0.921; O -3.415 -2.749 -1.472; O -2.000 -1.070 -1.068; C 0.636 -3.486 -0.784; C 0.530 -2.864 -2.166; N 0.997 -1.463 -2.220; C 2.466 -1.380 -2.143; C 3.052 -1.333 -0.729; O 2.325 -0.828 0.191; O 4.223 -1.730 -0.564; C 0.514 -0.813 -3.445; C 0.584 0.715 -3.387; O 0.530 1.250 -2.231; O 0.636 1.348 -4.462; H -0.046 -4.213 1.853; H 1.342 -3.133 1.617; H -2.145 -3.012 1.025; H -1.758 -4.214 -0.215; H 1.676 -3.461 -0.436; H 0.360 -4.555 -0.866; H 1.111 -3.489 -2.870; H -0.510 -2.889 -2.515; H 2.796 -0.438 -2.608; H 2.942 -2.198 -2.710; H -0.550 -1.061 -3.579; H 1.048 -1.172 -4.343; O 1.439 2.331 0.129; O -2.025 1.738 -1.073; O -1.048 1.629 1.934; H 0.976 3.069 0.554; H 1.371 2.502 -0.828; H -2.491 0.934 -1.369; H -1.426 1.952 -1.810; H -1.940 1.952 1.730; H -1.175 0.904 2.574", "forms_compared_with_outer_waters": {"about": "Each is from its own search, and as DFT left it. Their free energies are by ωB97M-V and the learned potential's vibrations, and are unsure by about 10 kJ/mol. ", "forms": [{"form": "[La(C₁₀H₁₂N₂O₈)(H₂O)₃]⁻", "spin": "singlet", "shape": "capped square antiprismatic", "donors": {"carboxyl O of C₁₀H₁₂N₂O₈": 4, "amine N of C₁₀H₁₂N₂O₈": 2, "H₂O": 3}, "free_energy_kJ_per_mol": 0}, {"form": "[La(C₁₀H₁₂N₂O₈)(H₂O)]⁻", "spin": "singlet", "shape": "capped trigonal prismatic", "donors": {"carboxyl O of C₁₀H₁₂N₂O₈": 4, "amine N of C₁₀H₁₂N₂O₈": 2, "H₂O": 1}, "free_energy_kJ_per_mol": 19}]}, "its_clusters_with_outer_waters": [{"hydrogen_bonds_given_to_the_outer_waters": 6, "hydrogen_bonds_taken_from_them": 11, "ωB97M-V_charge_on_them_e": -0.31, "B3LYP-D4_bonds_to_the_centre_Å": {"carboxyl O of C₁₀H₁₂N₂O₈": [2.508, 2.539, 2.552, 2.591], "amine N of C₁₀H₁₂N₂O₈": [2.839, 2.864], "H₂O": [2.684, 2.707, 2.727]}, "ωB97M-V_chemical_potential_less_that_with_no_outer_waters_kJ_per_mol": -47.3}], "the_first_cluster's_B3LYP-D4_atoms_Å": "La 0.000 0.000 0.000; O -0.128 -1.151 2.274; C 0.086 -2.373 2.548; O 0.084 -2.841 3.712; C 0.427 -3.313 1.396; N -0.080 -2.861 0.094; C -1.516 -3.159 -0.015; C -2.273 -2.303 -1.027; O -3.340 -2.766 -1.501; O -1.818 -1.150 -1.290; C 0.693 -3.481 -1.008; C 0.730 -2.668 -2.294; N 1.349 -1.342 -2.106; C 2.785 -1.456 -1.804; C 3.141 -1.437 -0.323; O 2.340 -0.863 0.475; O 4.236 -1.945 0.025; C 1.131 -0.474 -3.266; C 1.397 0.997 -2.944; O 1.417 1.326 -1.717; O 1.521 1.800 -3.899; H 0.086 -4.333 1.645; H 1.526 -3.340 1.362; H -2.000 -2.944 0.952; H -1.691 -4.228 -0.231; H 1.719 -3.642 -0.652; H 0.289 -4.484 -1.242; H 1.294 -3.253 -3.045; H -0.278 -2.520 -2.696; H 3.323 -0.596 -2.230; H 3.220 -2.355 -2.271; H 0.074 -0.540 -3.569; H 1.737 -0.773 -4.141; O 0.680 2.135 1.477; O -1.427 1.972 -1.229; O -2.325 0.583 1.258; H -0.102 2.732 1.439; H 1.417 2.597 0.997; H -2.385 1.760 -1.296; H -1.172 2.486 -2.030; H -3.043 0.694 0.596; H -2.677 -0.012 1.965; O 4.551 -2.539 2.716; H 4.473 -2.380 1.747; H 4.137 -1.733 3.082; O -0.612 3.481 -3.399; H 0.233 3.025 -3.624; H -0.349 4.358 -3.080; O -3.278 -1.057 3.229; H -2.659 -1.091 4.002; H -4.126 -0.767 3.596; O 0.801 0.841 3.913; H 0.382 0.052 3.497; H 0.789 1.480 3.166; O -5.003 -0.841 -2.375; H -4.371 -1.570 -2.123; H -4.839 -0.678 -3.316; O 2.698 3.105 -0.057; H 2.367 2.515 -0.772; H 3.444 2.625 0.373; O 5.937 -3.128 -1.764; H 6.744 -3.291 -1.254; H 5.318 -2.697 -1.123; O -1.443 -1.240 5.278; H -0.806 -1.805 4.763; H -0.998 -0.382 5.353; O 3.269 -0.015 2.877; H 2.893 -0.373 2.033; H 2.483 0.304 3.375; O 4.684 1.779 1.350; H 5.199 2.393 1.894; H 4.204 1.199 1.993; O -1.786 3.350 1.190; H -1.676 3.135 0.238; H -2.122 2.493 1.527; O -4.041 1.187 -0.852; H -4.742 1.845 -0.735; H -4.427 0.473 -1.427"}], "run_times": ["a search by a learned potential (OrbMol-v2, with a cheap continuum), with single points by B3LYP-D4 in C-PCM water in PySCF, 2 runs (3 to 31 atoms): 18 to 610 s each on 8 vCPUs (AMD EPYC).", "relaxation of the likeliest forms by B3LYP-D4 in C-PCM water, in PySCF, 5 runs (25 to 31 atoms): 251 to 1,680 s each on 8 vCPUs (AMD EPYC, Intel Xeon).", "a search by a learned potential (OrbMol-v2, with a cheap continuum), with single points and forces by B3LYP-D4 in C-PCM water in PySCF (31 atoms): 472 s on 8 vCPUs (AMD EPYC).", "a search by a learned potential (OrbMol-v2, with a cheap continuum and a closed-shell stand-in for the centre), with single points by B3LYP-D4 in C-PCM water in PySCF (28 atoms): 480 s on 8 vCPUs (AMD EPYC).", "a search by a learned potential (OrbMol-v2, with a cheap continuum and a closed-shell stand-in for the centre), with single points and forces by B3LYP-D4 in C-PCM water in PySCF (31 atoms): 455 s on 8 vCPUs (Intel Xeon).", "relaxation of the likeliest forms by B3LYP-D4 in C-PCM water, in PySCF (3 atoms): 17 s on 4 vCPUs (AMD EPYC).", "vibrations by B3LYP-D4 in C-PCM water, in PySCF (3 atoms): 5 s on 4 vCPUs (AMD EPYC).", "def2-TZVPD single points in PySCF, in four functionals in SMD water, and in ωB97M-V also in C-PCM and a vacuum, 4 runs (3 to 28 atoms): 11 to 849 s each on 4 vCPUs (AMD EPYC, Intel Xeon).", "def2-TZVPD single points in PySCF, with no result as it ran out of memory, 2 runs: 41 to 49 s each on 4 vCPUs (AMD EPYC, Intel Xeon).", "def2-TZVPD single points in PySCF, in four functionals in SMD water, and in ωB97M-V also in C-PCM and a vacuum, 6 runs (31 to 32 atoms): 718 to 1,642 s each on 8 vCPUs (AMD EPYC, Intel Xeon).", "vibrations by B3LYP-D4 in C-PCM water, in PySCF, 4 runs (25 to 31 atoms): 797 to 1,394 s each on 16 vCPUs (AMD EPYC, Intel Xeon).", "a search of outer waters by a learned potential (OrbMol-v2, with a cheap continuum), 9 runs (61 to 78 atoms): 668 to 2,112 s each on 32 vCPUs (AMD EPYC, Intel Xeon).", "relaxation with outer waters by B3LYP-D4 in C-PCM water, in PySCF, 8 runs (61 to 64 atoms): 857 to 1,263 s each on 16 vCPUs (AMD EPYC, Intel Xeon).", "a search of outer waters by a learned potential (OrbMol-v2, with a cheap continuum), with a closed-shell stand-in for the centre, 6 runs (61 to 78 atoms): 1,634 to 3,139 s each on 32 vCPUs (AMD EPYC, Intel Xeon).", "def2-TZVPD single points in PySCF, in three functionals in SMD water, 4 runs (61 to 64 atoms): 777 to 1,331 s each on 32 vCPUs (AMD EPYC, Intel Xeon).", "vibrations with outer waters by B3LYP-D4 in C-PCM water, in PySCF, 29 runs (64 to 78 atoms): 2,040 to 8,002 s each on 32 vCPUs (AMD EPYC, Intel Xeon).", "a search by a learned potential (OrbMol-v2, with a cheap continuum), with single points by B3LYP-D4 in C-PCM water in PySCF (32 atoms): 749 s on 16 vCPUs (AMD EPYC).", "relaxation of the likeliest forms by B3LYP-D4 in C-PCM water, in PySCF, 3 runs (32 to 45 atoms): 1,535 to 2,762 s each on 16 vCPUs (AMD EPYC).", "vibrations by B3LYP-D4 in C-PCM water, in PySCF, 5 runs (32 to 42 atoms): 958 to 2,924 s each on 32 vCPUs (AMD EPYC, Intel Xeon).", "relaxation with outer waters by B3LYP-D4 in C-PCM water, in PySCF, 7 runs (68 to 78 atoms): 1,056 to 2,928 s each on 32 vCPUs (AMD EPYC).", "def2-TZVPD single points in PySCF, in three functionals in SMD water, 5 runs (68 to 78 atoms): 1,332 to 1,789 s each on 60 vCPUs (AMD EPYC, Intel Xeon).", "a search by a learned potential (OrbMol-v2, with a cheap continuum), with single points and forces by B3LYP-D4 in C-PCM water in PySCF (51 atoms): 3,624 s on 16 vCPUs (AMD EPYC).", "a search by a learned potential (OrbMol-v2, with a cheap continuum and a closed-shell stand-in for the centre), with single points and forces by B3LYP-D4 in C-PCM water in PySCF (51 atoms): 3,946 s on 16 vCPUs (AMD EPYC).", "def2-TZVPD single points in PySCF, in four functionals in SMD water, and in ωB97M-V also in C-PCM and a vacuum, 4 runs (33 to 42 atoms): 860 to 1,673 s each on 16 vCPUs (AMD EPYC)."]}